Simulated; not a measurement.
{"step": "CCHCCHCHCHCO* → CCHCHCHCCHC* + O*", "face": "Rh(111)", "about": "Part of a network of reactions for the thermal atomic layer deposition of Rh on itself. The slab was cut from the crystal at rev-vdW-DF2's lattice (a = 3.811 Å), and is 6.6 Å thick, with its lowest 50% of atoms held. In rev-vdW-DF2's tests of this slab with Cl, CO and an adatom, a finer k-mesh than the energies' moved an energy of adsorption by up to 0.01 eV (0.6%), a wider cell (where the site was the same) by 0.04 eV (2.1%), and more held layers by 0.06 eV (3.0%), where the percentages are of those energies' mean size. The clean slab has no moment in rev-vdW-DF2, but r²SCAN+rVV10 has a magnetic state that is 3 meV an atom lower, which isn't used.", "method": "Plane-wave PAW DFT in our DFT code. rev-vdW-DF2 made the structures and vibrations, from starts that learned potentials proposed, and r²SCAN+rVV10, optB88-vdW and RPBE are single points on those structures. optB88-vdW is close kin to rev-vdW-DF2, so their agreement shows little, and RPBE has no dispersion, so it binds large fragments too weakly. A star marks what is adsorbed. Each fragment is alone in its cell on a clean face, where a film that grows is crowded and rough. Energies are electronic, with no zero-point energy unless they say so. The slab is Rh64, with its lowest 32 atoms held, in a cell of 1.01 nm² by 22.5 Å, with a dipole correction. Its k-mesh is 2×2 shifted for structures and 3×3 shifted for energies, which are extrapolated from a Gaussian smearing of 0.2 eV. Each energy had a search for lower electronic states. rev-vdW-DF2's also tested for a magnet, and the other methods have spin only where it found one. Wavenumbers are with the slab held still, so by the reduced mass the stretch of a bond to one of its atoms is too low, by up to about half where that atom is much the lighter. Reactants and products are each at their lowest found, and apart, from runs that aren't among those timed here. Atoms count as bonded within 1.22 times the sum of their covalent radii plus 0.1 Å, and hollows of different stacking aren't told apart.", "search": "The learned potential PET-MAD began 18 scans and 40 guesses with the bonds half made, and refined the lowest, which it also tried at 24 other places. Another learned potential climbed from 32 copies of the lowest tops. DFT tried 4 of the lowest paths, and a lower one may exist. Moves between sites and conformers are taken to be faster than the step. One calculator jumped between all these structures, which is the likely cause of any warning on its trajectory's energy.", "known_errors": ["Against 15 barriers of small molecules on Ru, Rh, Ir and NiAl, derived from measurements (three are those of functionals that match molecular beams, one of them RPBE), the mean absolute error was 0.41 eV (46% of the mean size) in rev-vdW-DF2, 0.50 (55%) in r²SCAN+rVV10, 0.35 (39%) in optB88-vdW and 0.16 (18%) in RPBE. On average rev-vdW-DF2 put the 7 from the gas 0.56 eV (77%) too low, the 5 splittings on the surface 0.29 eV (31%) too low and the 3 recombinations 0.28 eV (22%) too high. In rev-vdW-DF2, 29 differences between them of over 0.2 eV (0.87 on average) were 58% off, and 86% had the right sign. So rev-vdW-DF2 missed our pass mark (0.2 eV and 25%, with differences under 50% off and 85% right in sign). RPBE met it. Trends between faces are barely tested. No measured case had a halogen, a precursor or a large ligand, or was on Mo or a silicide.", "A random 162 steps were searched again on PET-MAD alone, about three times as hard and from another seed. In rev-vdW-DF2 its top was over 0.1 eV lower (about 14% of a typical barrier) in 24, and that much higher in 11. Only 10 of the lower ones were converged saddles that lead to the products, and those were at most 0.5 eV lower.", "As a test of the program alone, VASP made r²SCAN+rVV10 single points on the same structures for 1099 steps of smaller fragments without spin. Its barriers differed from our DFT code's by a mean 0.004 eV (0.6% of their mean size), and by at most 0.03."], "outcome": "The top is a saddle that was converged on DFT's forces, with a negative curvature along its mode. DFT relaxations from its two sides gave the structures before and after it. Those could stop at 0.05 eV/Å, so either may be a shelf and no true minimum.", "top_above_the_reactants_eV": {"rev-vdW-DF2": 1.56, "r²SCAN+rVV10": 1.66, "optB88-vdW": 1.58, "RPBE": 1.65, "range": "0.10 eV, 6% of their mean size (0.10 eV without RPBE)"}, "reaction_energy_eV": {"rev-vdW-DF2": -0.11, "r²SCAN+rVV10": -0.18, "optB88-vdW": -0.1, "RPBE": -0.03, "range": "0.15 eV, 143% of their mean size (0.08 eV without RPBE)", "signs": "too near zero to tell"}, "rates": {"about": "By transition-state theory, at kT/h over the highest in free energy of the top and the two sides, with no tunnelling, diffusion or count of equivalent paths. Where two fragments meet, a constant is per site, and is to be multiplied by both coverages. The adsorbate's atoms vibrate harmonically on a rigid slab, with imaginary modes and those under 50 cm⁻¹ raised to that, which understates the entropy of what is loosely bound.", "°C": [200, 300, 400], "forward": {"rev-vdW-DF2_zero_point_change_to_the_top_eV": -0.07, "rev-vdW-DF2_prefactor_over_the_top_at_300_°C_per_s": "6.9e+12", "log10_rate_constant_per_s": {"rev-vdW-DF2": [-3.1, -0.3, 1.7], "r²SCAN+rVV10": [-4.2, -1.2, 1.0], "optB88-vdW": [-3.4, -0.5, 1.5], "RPBE": [-4.1, -1.1, 1.0], "range": [1.1, 0.9, 0.7], "range_without_RPBE": [1.1, 0.9, 0.7]}}, "backward": {"rev-vdW-DF2_zero_point_change_to_the_top_eV": -0.03, "rev-vdW-DF2_prefactor_over_the_top_at_300_°C_per_s": "9.2e+12", "log10_rate_constant_per_s": {"rev-vdW-DF2": [-4.5, -1.4, 0.7], "r²SCAN+rVV10": [-6.3, -2.9, -0.5], "optB88-vdW": [-4.6, -1.5, 0.7], "RPBE": [-4.6, -1.5, 0.7], "range": [1.8, 1.5, 1.2], "range_without_RPBE": [1.8, 1.5, 1.2]}}}, "in_rev-vdW-DF2": {"apart": {"CCHCCHCHCHCO*": "C to 3 Rh (×2); C to 1 Rh (×4); C to 2 Rh; O to 1 Rh", "CCHCHCHCCHC*": "C to 3 Rh (×2); C to 1 Rh (×4); C to 2 Rh", "O*": "O to 3 Rh"}, "along_the_path": {"before": {"eV_against_the_top_on_the_structures_mesh": -1.34, "parting_C11–O12_Å": 1.27, "bonded": "C to 3 Rh (×2); C to 1 Rh (×4); C to 2 Rh; O to 1 Rh"}, "top": {"eV_against_the_top_on_the_structures_mesh": 0.0, "parting_C11–O12_Å": 1.91, "bonded": "C to 3 Rh (×2); C to 1 Rh (×4); C to 2 Rh; O to 2 Rh"}, "after": {"eV_against_the_top_on_the_structures_mesh": -1.33, "parting_C11–O12_Å": 2.97, "bonded": "C to 3 Rh (×2); C to 1 Rh (×4); C to 2 Rh; O to 3 Rh"}}, "at_the_top": {"bonds_to_the_slab_Å": {"C1–Rh(s)": [1.95, 1.97, 2.07], "C2–Rh(s)": [2.18], "C4–Rh(s)": [2.03, 2.21], "C5–Rh(s)": [2.17], "C7–Rh(s)": [2.44], "C9–Rh(s)": [2.19], "C11–Rh(s)": [1.93, 1.95, 2.25], "O12–Rh(s)": [2.01, 2.06]}, "own_bonds_Å": {"C1–C2": 1.44, "C2–C4": 1.44, "C4–C5": 1.46, "C5–C7": 1.45, "C7–C9": 1.43, "C9–C11": 1.43}, "bader_charge_e": -1.25, "bader_charges_e": {"C1": -0.33, "C2": -0.05, "C4": -0.16, "C5": -0.07, "C7": -0.04, "C9": -0.04, "C11": -0.13, "O12": -0.7}, "work_function_eV": {"clean": 5.43, "with_it": 4.64}, "d_band_centre_of_the_bonded_atoms_when_clean_eV": -1.77, "largest_move_of_a_slab_atom_Å": 0.2, "wavenumbers_cm-1": "468i 156 202 229 271 296 330 388 427 440 460 463 495 503 542 570 629 772 780 801 828 895 945 1043 1109 1141 1160 1173 1276 1326 1367 1386 2999 3015 3066 3081", "structure_Å": "C1 0.00 0.00 1.24; C2 1.10 -0.34 2.10; H3 1.00 -1.05 2.94; C4 2.38 0.13 1.66; C5 3.66 -0.37 2.14; H6 3.68 -1.29 2.75; C7 4.77 0.53 2.36; H8 5.63 0.12 2.91; C9 4.71 1.95 2.21; H10 5.38 2.60 2.77; C11 3.74 2.47 1.30; O12 2.69 4.03 1.60; Rh(s) -1.38 -0.87 0.14; Rh(s) 1.37 -0.97 0.03; Rh(s) -0.06 1.54 0.06; Rh(s) 2.60 1.44 0.13; Rh(s) 4.08 -0.92 0.08; Rh(s) 5.41 1.45 0.19; Rh(s) 4.04 3.93 0.04; Rh(s) 1.32 3.83 0.13"}}, "run_times": ["a search for a fragment's poses with the learned potential PET-MAD (76 atoms): 616 s on 16 vCPUs (AMD EPYC).", "a search for a step's saddles with the learned potential PET-MAD (76 atoms): 347 s on 16 vCPUs (AMD EPYC).", "rev-vdW-DF2 search for a saddle and its ends in our DFT code, with the learned potential PET-MAD choosing the steps, 2 runs (76 atoms): 588 to 1,044 s each on 16 vCPUs (AMD EPYC, Intel Xeon).", "rev-vdW-DF2 relaxation of a slab in our DFT code (64 atoms): 27 s on 16 vCPUs (AMD EPYC).", "rev-vdW-DF2 single point on a slab in our DFT code, with a search for lower electronic states, 3 runs (64 to 76 atoms): 21 to 340 s each on 16 vCPUs (AMD EPYC).", "r²SCAN+rVV10 single point on a slab in our DFT code, with a search for lower electronic states, 2 runs (64 to 76 atoms): 103 to 604 s each on 16 vCPUs (AMD EPYC, Intel Xeon).", "optB88-vdW single point on a slab in our DFT code, with a search for lower electronic states, 2 runs (64 to 76 atoms): 43 to 166 s each on 16 vCPUs (AMD EPYC, Intel Xeon).", "RPBE single point on a slab in our DFT code, with a search for lower electronic states, 2 runs (64 to 76 atoms): 26 to 57 s each on 16 vCPUs (AMD EPYC, Intel Xeon).", "searches for saddles and their ends with a learned potential, and not DFT (76 atoms): 16 s on one shared H100.", "rev-vdW-DF2 force constants of an adsorbate by finite differences in our DFT code, 2 runs (76 atoms): 793 to 985 s each on 16 vCPUs (Intel Xeon)."]}